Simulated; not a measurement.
{"formula": "RbCaZrF7", "space_group": "Cmcm", "property": "spin–orbit splittings at the band edges", "method": {"name": "r²SCAN with spin–orbit coupling", "program": "dft", "known_error": "In our tests on 11 semiconductors with no atom heavier than tellurium, r²SCAN's split-off energies were typically 5% under the measured ones (in Carrier and Wei, arXiv:cond-mat/0403409), while its gaps are usually too narrow, and its spin splittings have had only one test against measurement (Sakano et al., arXiv:1205.3005)."}, "notes": ["The bands, and so the gap, were made self-consistent with spin–orbit coupling, with no atom moved.", "The crystal has an inversion, which with time reversal keeps every level twofold, so no band's spins are split.", "Coordinates of k are in the reciprocal axes of the conventional cell.", "The remaining notes are on the crystal's structure and ground state.", "The gap of a halide in r²SCAN is typically 25 to 35% too narrow, by our tests."], "structure": {"cell": {"a": 6.884, "b": 11.13, "c": 8.542}, "sites": [["Rb", "4a", 0, 0, 0], ["Ca", "4c", 0, 0.3097, 0.25], ["Zr", "4c", 0, 0.6958, 0.25], ["F", "4c", 0, 0.5123, 0.25], ["F", "8f", 0, 0.2938, 0.5134], ["F", "8g", 0.1759, 0.8505, 0.25], ["F", "8g", 0.2068, 0.1435, 0.25]], "relaxed_in": "r²SCAN", "starting_structure": "a calculated one from the Materials Project"}, "values": {"r²SCAN_gap_without_the_coupling_eV": 6.87, "r²SCAN_gap_with_the_coupling_eV": 6.86, "valence_top_at": "zone-boundary point k = (0, 1, 0)", "conduction_bottom_at": "zone-boundary point k = (0, 1, 0)", "valence_spin_splitting_meV": 0, "valence_spin_splitting_coefficient_α_eV_Å": 0, "conduction_spin_splitting_meV": 0, "conduction_spin_splitting_coefficient_α_eV_Å": 0}, "ground_state": {"method": "r²SCAN", "program": "dft", "energy_above_hull_meV_per_atom": 0, "magnetic_order": "none"}, "notes_on_the_results": {"notes": ["Without the coupling, the conduction edge at the zone-boundary point k = (0, 1, 0) has three levels within 93 meV. With it, the second pair of levels there lies 83 meV higher than the first, and the third 113 meV higher. The closest fit to one threefold level has a split-off energy of 52 meV. That doesn't count as a value, since without the coupling another level lies only 122 meV beyond them, and may be among those pairs.", "Without the coupling, the valence edge isn't a threefold level that lies clear of the other bands, so it gets no split-off energy."]}, "run_times": {"this_property": ["r²SCAN+SOC single point with band energies (20 atoms, 36 k-points, with a search for the band edges over many further k-points): 20 s on 16 vCPUs (AMD EPYC)."]}}